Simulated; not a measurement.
{"property": "capture of carriers at a defect's level", "host": "Hf₀.₅Zr₀.₅O₂ in hafnia's polar orthorhombic form, with Hf and Zr in alternate (001) planes", "formula": "HfZrO4", "space_group": "Pc", "defect": "Al on a site of Hf next to Si on a site of Hf", "symbol": "Al_Hf–Si_Hf", "level": "(-1/-2)", "series": ["Capture at the levels of Al_Hf–Si_Hf in Hf₀.₅Zr₀.₅O₂ in hafnia's polar orthorhombic form, with Hf and Zr in alternate (001) planes", "Capture at the (-1/-2) level of Al_Hf in Hf₀.₅Zr₀.₅O₂ in hafnia's polar orthorhombic form, with Hf and Zr in alternate (001) planes, alone and with a neighbouring defect", "Capture at the (-1/-2) level of Si_Hf in Hf₀.₅Zr₀.₅O₂ in hafnia's polar orthorhombic form, with Hf and Zr in alternate (001) planes, alone and with a neighbouring defect"], "method": "Every value is calculated by DFT, and not measured, in our plane-wave PAW DFT code. Each is under its method's name: the screened hybrid HSE06; DD-r²SCAN, which is r²SCAN with a share of 1/ε∞ = 0.205 of unscreened exact exchange; the middle-range hybrid HISS; or plain r²SCAN, whose gap is too narrow. The cell has 144 sites, on r²SCAN's lattice, with one mean-value k-point and smooth cutoffs centred on 510 eV (HSE06 and HISS) and 540 eV (DD-r²SCAN and r²SCAN). Each charge's start came from a search of many sites, shapes and spins in r²SCAN and HSE06, on an earlier build. HSE06 relaxed those starts. To find two states that a downhill path joins, one charge's structure is then given the other charge and relaxed. Each method relaxed both states at those spins, and followed each along the line through the minima, with closed shells kept unpolarised. Lower electronic states were searched for at both minima's structures, and not at the other points. The points take a looser SCF tolerance than the default, which moved a test's energy by under 0.2 meV. Where the carrier leaves its orbital on the defect, the difference of the two curves is extended as a straight line. Levels have Kumagai and Oba's correction (Phys. Rev. B 89, 195205), and count from that method's own band edges. The ions beyond the cell are added, as a second vibration that a point charge displaces, to the relaxation energies, Huang–Rhys factors, light, barriers and cross-sections. Cross-sections follow Alkauskas, Yan and Van de Walle (Phys. Rev. B 90, 075202), on each method's anharmonic curves. All take HSE06's electron–phonon coupling with the bands within 26 meV of the edge, uncorrected for the cell's charge, and a point charge's Sommerfeld factor at HSE06's harmonic mean mass. That analysis is by our own code. There is no spin–orbit coupling, dispersion term, vibrational entropy or narrowing of the gap by vibrations.", "lab_check": {"result": "This kind missed most of the marks that were set before it was compared with measurements. Only its levels passed. The figures are HSE06's, mostly for Si, Ge and GaN, and no gate oxide or silicon nitride was checked.", "levels": "Passed in HSE06 and DD-r²SCAN, and missed in the other two. 55 of 57 were found, and missed by 0.13 eV on average (10% of the gap), and by up to 0.67. DD-r²SCAN's missed by 0.13, HISS's by 0.18 and r²SCAN's by 0.28. Differences within a host missed by 0.14 eV, which is 90% of their mean size, though those over 0.2 eV had the right sign in 93% of pairs. The only three in oxides (Ga₂O₃ and ZnO) were all about 0.4 eV too shallow (34 to 71% of their depth). HSE06's gaps of GaN and AlN are 8% too narrow, and the other hybrids' 5 to 16% too wide. Oxides' gaps may be further off.", "relaxation_energies": "Missed. 20 were too large by 0.17 eV on average (53% of the measured mean), as an offset and not a factor, and the other hybrids' were larger still. In GaN about 0.07 eV of that comes from how the measured ones are defined. Changes within a host were good to 28%, and those over 0.1 eV had the right sign in 96% of pairs. Ten phonon energies were 37% too low, largely as they leave out the ions beyond the cell.", "light": "Missed. All 16 energies were too low, by 0.45 eV on average (17%; DD-r²SCAN's missed by 12% and HISS's by 11%) and by up to 1.3 in ZnO, though changes over 0.2 eV within a host all had the right sign. Ten widths in GaN were within 11% on average, but their order was unreliable.", "cross_sections": "Missed badly. 30 of 44 got a value. The 16 that release under three times their relaxation energy were off by a median factor of 10, and by up to 10⁵. The other 14 were off by a median factor of about 6,000, and by up to 10¹⁰ or more, nearly all too low, as were all 7 at attractive centres.", "barriers": "Missed. The cross-sections' own had a value for only 11, which missed by 0.02 eV on average, or as much as their size. Of the 16 classical barriers on the curves, 8 were under 0.1 eV, and the rest were 0.12 to 2.3 eV. So a high barrier or a small cross-section here doesn't show that the real capture is slow."}, "known_error": "A random sample, of 69 levels of 25 defects, was repeated in HSE06 in a cell about twice as large, at one k-point. In gaps over 2 eV the levels moved by 0.3% of the gap on average, the relaxation energies by 1.5% of their mean and the barriers by 5% of theirs. In narrower gaps those were 1.3%, 7% and 27%, the last mostly in a few cases. Cross-sections typically moved under twofold, but at worst by over 10⁵ (in Ge). By the later, fuller set of those repeats, about one in nine distances between the minima, and one in seven Huang–Rhys factors, moved by 10% or more. Searching 26 crossings in all coordinates changed their barriers by about 20% of their mean, and lowered 5 by over 0.1 eV. In a small cell, VASP's HSE06 repeated 172 sums of the two relaxation energies to 0.3% of their mean in the wider gaps, and to 0.5% in the narrower. In one more it ended in another electronic state, and was 55% higher. A barrier that rests on an extended curve is rough. Searching 61 defects again, with three times the random moves, found a lower state at 7 of their 183 stable charges (4%).", "definitions": "Q is the mass-weighted distance along the straight line from the higher charge's minimum (x = 0) to the lower's (x = 1). A charge's relaxation energy is its energy at the other's structure above its own minimum. Its phonon energy is from the cell's curvature along Q about that minimum, and its Huang–Rhys factor counts the phonons in its relaxation. A barrier on the curves is the least classical energy at which the two states meet, with the carrier at its band's edge. Tunnelling or a crossing off the line can make a real activation energy far lower, and a repulsive centre's field adds to it. Marcus's is (released − λ)²/4λ, for the mean relaxation energy λ, where the two are within twofold. A capture is inverted if it releases more than the final charge's relaxation energy. Light's energies are vertical ones, between the level and that band's edge. They're given where they lie in the gap and both charges keep the carrier on the defect, and don't show that it glows. A width is at half height, for a Gaussian. It takes one vibration along the line for all those in the cell, and so is narrower than they would give wherever soft and stiff ones both take part. A cross-section is for direct capture by many phonons alone, into one final structure, and is the coefficient over √(3kT/m), with the density-of-states mass. It leaves out capture through excited or hydrogen-like states, other vibrations, Auger capture and light, so a real one can be far larger. The carrier is taken to be in its band, though many oxides trap holes by themselves. A host's atom between the sites, with an empty site beside it, has sometimes just swung aside by about 1 Å, with its bonds whole. A small v is a vacancy.", "notes_with_values_in_HSE06_unless_they_name_another_method": ["In this host HSE06 traps a hole with no defect, about 0.35 eV from its band's edge. So a defect binds one only by as much as its level is deeper than that.", "Some of these results are doubtful; see the notes after them."], "band_gap_eV": {"HSE06": 5.62, "DD-r²SCAN": 6.33, "HISS": 6.49, "r²SCAN": 4.47}, "level_above_valence_band_eV": {"HSE06": 5.45, "DD-r²SCAN": 5.79, "HISS": 6.03, "r²SCAN": 4.61}, "distance_between_the_minima_u½Å": {"HSE06": 2.04, "DD-r²SCAN": 2.15, "HISS": 1.98, "r²SCAN": 1.27}, "longest_move_of_an_atom_Å": {"HSE06": 0.19, "DD-r²SCAN": 0.21, "HISS": 0.19, "r²SCAN": 0.1}, "part_of_each_relaxation_energy_from_ions_beyond_the_cell_eV": 0.29, "states": [{"charge": -1, "net_spin_μB": 0, "structure_in_HSE06": "One Al lies 0.34 Å from a 7-fold site of Hf, with 6 O at 1.88 to 2.01 Å. One Si lies 0.88 Å from a 7-fold site of Hf, with 4 O at 1.63 to 1.68 Å. Those two atoms are 3.16 Å apart.", "relaxation_energy_eV": {"HSE06": 0.97, "DD-r²SCAN": 1.04, "HISS": 1.08, "r²SCAN": 0.6}, "phonon_energy_meV": {"HSE06": 39, "DD-r²SCAN": 38, "HISS": 43, "r²SCAN": 41}, "Huang_Rhys_factor": {"HSE06": 21.0, "DD-r²SCAN": 23.0, "HISS": 22.0, "r²SCAN": 11.0}}, {"charge": -2, "net_spin_μB": 1, "structure_in_HSE06": "One Al lies 0.32 Å from a 7-fold site of Hf, with 6 O at 1.89 to 1.99 Å. One Si lies 0.90 Å from a 7-fold site of Hf, with 4 O at 1.63 to 1.68 Å. Those two atoms are 3.15 Å apart.", "relaxation_is_a_rough_one_from_an_extended_curve_in": "HSE06, DD-r²SCAN, HISS and r²SCAN", "relaxation_energy_eV": {"HSE06": 0.84, "DD-r²SCAN": 0.85, "HISS": 1.0, "r²SCAN": 0.5}, "phonon_energy_meV": {"HSE06": 34, "DD-r²SCAN": 34, "HISS": 39, "r²SCAN": 26}, "Huang_Rhys_factor": {"HSE06": 20.0, "DD-r²SCAN": 20.0, "HISS": 22.0, "r²SCAN": 12.0}}], "electron_capture": {"reaction": "Al_Hf–Si_Hf(-1) + e⁻ → Al_Hf–Si_Hf(-2)", "centre": "repulsive", "energy_released_eV": {"HSE06": 0.17, "DD-r²SCAN": 0.54, "HISS": 0.46, "r²SCAN": -0.14}, "barrier_rests_on_an_extended_curve_in": "HSE06, DD-r²SCAN and r²SCAN", "barrier_on_the_curves_eV": {"DD-r²SCAN": 0.04, "HISS": 0.08}, "Marcus's_barrier_eV": {"HSE06": 0.15, "DD-r²SCAN": 0.04, "HISS": 0.08, "r²SCAN": 0.22}, "absorbed_light_that_frees_the_carrier_eV": {"HSE06": 1.15, "DD-r²SCAN": 1.57, "HISS": 1.54, "r²SCAN": 0.46}, "direct_multiphonon_cross_section_at_300_K_cm²": {"HSE06": 2.6e-18, "DD-r²SCAN": 2e-16, "HISS": 2.9e-17, "r²SCAN": 3.4e-20}, "its_range_among_the_hybrids_in_decades": 1.9, "in_HSE06": {"coupling_eV_per_u½Å": 0.056, "coupling_taken_at": "Al_Hf–Si_Hf(-2)", "Sommerfeld_factor_at_300_K": 0.015, "coefficient_at_300_K_cm³_per_s": 2.3e-11, "cross_section_cm²": {"150 K": 1e-19, "450 K": 1.4e-17}, "its_activation_energy_near_300_K_eV": 0.12}}, "hole_capture": {"reaction": "Al_Hf–Si_Hf(-2) + h⁺ → Al_Hf–Si_Hf(-1)", "centre": "attractive", "energy_released_eV": {"HSE06": 5.45, "DD-r²SCAN": 5.79, "HISS": 6.03, "r²SCAN": 4.61}, "barrier_on_the_curves_eV": {"HSE06": "over 2.5", "DD-r²SCAN": "over 2.5", "HISS": "over 2.5", "r²SCAN": "over 2.5"}, "Marcus's_barrier_eV": {"HSE06": "over 2.5", "DD-r²SCAN": "over 2.5", "HISS": "over 2.5", "r²SCAN": "over 2.5"}, "emitted_light_eV": {"HSE06": 4.47, "DD-r²SCAN": 4.76, "HISS": 4.95, "r²SCAN": 4.01}, "its_width_at_0_K_eV": {"HSE06": 0.52, "DD-r²SCAN": 0.53, "HISS": 0.55, "r²SCAN": 0.49}, "doubts_on_the_cross_section": "In HSE06 the capture releases over three times its relaxation energy, where one vibration gives far too little, and other routes usually take over. An attractive centre often captures much faster through its hydrogen-like states.", "direct_multiphonon_cross_section_at_300_K_cm²": {"HSE06": "under 1e-24", "DD-r²SCAN": "under 1e-24", "HISS": "under 1e-24", "r²SCAN": "under 1e-24"}, "in_HSE06": {"coupling_eV_per_u½Å": 0.015, "coupling_taken_at": "Al_Hf–Si_Hf(-2)", "Sommerfeld_factor_at_300_K": 18.0}}, "agreement_between_methods": {"the_level_lies": {"in the gap's upper half": "HSE06, DD-r²SCAN and HISS", "outside the gap": "r²SCAN"}, "the_lower_barrier_on_the_curves_is": {"the electron's": "HSE06, DD-r²SCAN, HISS and r²SCAN"}, "the_electron's_capture_is": {"not inverted": "HSE06, DD-r²SCAN, HISS and r²SCAN"}, "the_hole's_capture_is": {"inverted": "HSE06, DD-r²SCAN, HISS and r²SCAN"}, "range_of_λ_among_the_hybrids_as_percent_of_its_mean": 14}, "atoms_in_HSE06": {"orbital_that_takes_the_carrier": "By Löwdin's projections at x = 0.5 and one k-point, which can make like atoms differ, it has 65% on Zr1 (mostly d), and 13% on the half of the atoms that is furthest from the defect.", "bonds_and_near_distances_that_change_most_Å_from_-1_to_-2": ["O10–Zr1 2.086 → 2.250", "Zr1–O12 3.045 → 2.921", "O10–Zr2 2.383 → 2.268", "O11–Hf1 2.319 → 2.214", "Zr1–O3 2.156 → 2.243", "O13–Hf2 2.164 → 2.077"], "columns": "atom | place at x = 0, in Å from the defect's middle | move to x = 1, in Å | moments at x = 0 and 1, in μB | Bader charges likewise", "nearest_atoms": ["Al1 | 1.21 -0.99 0.19 | 0.00 -0.01 -0.01 | 0.00 0.00 | 2.59 2.59", "Si1 | -1.21 0.99 -0.19 | 0.02 0.00 -0.04 | 0.00 0.01 | 3.28 3.28", "O1 | -2.47 0.12 -0.75 | 0.01 0.01 -0.03 | 0.00 0.00 | -1.57 -1.57", "O2 | 0.15 0.24 -0.76 | 0.01 -0.02 -0.06 | 0.00 0.00 | -1.63 -1.63", "O3 | -1.15 0.75 1.45 | 0.06 0.06 -0.06 | 0.00 0.03 | -1.55 -1.58", "O4 | -0.94 2.41 -1.06 | 0.02 0.01 -0.03 | 0.00 0.00 | -1.55 -1.56", "O5 | 1.49 0.05 1.75 | 0.01 0.00 -0.02 | 0.00 0.00 | -1.46 -1.47", "O6 | 2.24 -2.28 1.26 | 0.01 0.00 0.00 | 0.00 0.00 | -1.45 -1.45", "O7 | 1.86 -2.26 -1.19 | 0.01 -0.01 -0.01 | 0.00 0.00 | -1.47 -1.47", "O8 | 2.69 0.02 -0.67 | 0.01 -0.01 -0.01 | 0.00 0.00 | -1.44 -1.44", "O9 | -0.30 -1.96 1.10 | 0.03 -0.01 -0.03 | 0.00 0.01 | -1.46 -1.47", "Zr1 | -2.00 -0.94 2.49 | 0.03 0.05 0.06 | 0.00 0.67 | 2.74 2.29", "O10 | -3.00 -2.30 1.27 | -0.10 -0.04 -0.02 | 0.00 0.02 | -1.38 -1.41", "O11 | -0.67 -2.00 3.73 | 0.07 -0.01 0.07 | 0.00 0.02 | -1.39 -1.40", "O12 | -0.03 0.62 4.21 | -0.03 -0.02 -0.04 | 0.00 0.00 | -1.39 -1.40", "O13 | -2.59 0.03 4.28 | -0.01 -0.05 0.18 | 0.00 0.02 | -1.38 -1.39", "Hf1 | 0.94 -0.99 5.05 | -0.01 -0.02 -0.01 | 0.00 0.01 | 2.78 2.77", "Zr2 | -4.68 -3.39 2.57 | 0.02 0.04 -0.02 | 0.00 0.01 | 2.74 2.73", "Hf2 | -4.33 -0.98 5.07 | 0.00 -0.01 0.02 | 0.00 0.02 | 2.78 2.76"]}, "curves_in_HSE06": {"columns": "x | Q in u½Å | the cell's energy in eV above its own minimum, of Al_Hf–Si_Hf(-1) | of Al_Hf–Si_Hf(-2). Brackets mark a point that the curve leaves out, as one charge's electrons are changing their state there or before it, and a dash one that wasn't obtained.", "points": ["-1.73 | -3.52 | 2.622 | (2.892)", "-1.30 | -2.65 | 1.418 | (1.715)", "-0.87 | -1.78 | 0.616 | (0.936)", "-0.44 | -0.90 | 0.150 | (0.488)", "0.00 | 0.00 | 0.000 | (0.328)", "0.25 | 0.51 | 0.045 | (0.260)", "0.50 | 1.02 | 0.178 | 0.134", "0.75 | 1.53 | 0.393 | 0.035", "1.00 | 2.04 | 0.686 | 0.000", "1.50 | 3.06 | 1.492 | 0.148", "2.00 | 4.08 | 2.581 | 0.600", "2.53 | 5.16 | 4.007 | 1.398", "3.09 | 6.30 | 5.819 | 2.600"]}, "host_crystal": {"primitive_cell_Å": ["0.0000 5.0511 0.0000", "-0.0077 0.0000 5.0781", "5.2654 0.0000 -0.0080"], "supercell_matrix": [[-2, 1, -1], [1, -2, -1], [-1, -2, 1]], "nearest_image_Å": 12.5, "means_over_directions_in_r²SCAN": {"optical_permittivity": 4.88, "static_permittivity": 23.6, "mean_longitudinal_optical_phonon_meV": 83}, "masses_of_one_band_and_valley_in_HSE06": {"electron": {"density_of_states": 1.8, "harmonic_mean": 1.8}, "hole": {"density_of_states": 2.5, "harmonic_mean": 1.7}}}, "notes_on_the_results": {"notes_with_values_in_HSE06_unless_they_name_another_method": ["This Al_Hf–Si_Hf(-2) lies 0.02 eV above the lowest that was found at that charge. The level between the two charges' lowest states is at 5.43 eV from the valence band's edge.", "Al_Hf–Si_Hf(-2) is never the lowest charge (a negative U), by at least 0.33 eV: -1 and -3 are equal at 5.10 eV from the valence band's edge.", "In r²SCAN the level lies outside the gap, so one of the two charges would give up its carrier to a band.", "With no defect, this host traps electrons in HSE06, and this level is little deeper than that, if at all. "]}, "run_times": ["HSE06 relaxation and search for lower electronic states in our DFT code, 3 runs (144 atoms): 27 to 55 s each on one H100.", "HSE06 in our DFT code: both charges' relaxations, the points of both curves, and the searches for lower electronic states (144 atoms): 273 s on one H100.", "HSE06 relaxation of the perfect supercell, and band edges in the primitive cell, in our DFT code (144 atoms): 24 s on one H200.", "HSE06 electron–phonon couplings with the band edges in our DFT code (144 atoms): 129 s on one H100.", "DD-r²SCAN in our DFT code: both charges' relaxations, the points of both curves, and the searches for lower electronic states (144 atoms): 331 s on one H100.", "DD-r²SCAN relaxation of the perfect supercell, and band edges in the primitive cell, in our DFT code (144 atoms): 24 s on one H200.", "HISS in our DFT code: both charges' relaxations, the points of both curves, and the searches for lower electronic states (144 atoms): 372 s on one H100.", "HISS relaxation of the perfect supercell, and band edges in the primitive cell, in our DFT code (144 atoms): 34 s on one H200.", "r²SCAN in our DFT code: both charges' relaxations, the points of both curves, and the searches for lower electronic states (144 atoms): 920 s on 32 vCPUs (Intel Xeon 6975P-C).", "r²SCAN relaxation of the perfect supercell, and band edges in the primitive cell, in our DFT code (144 atoms): 17 s on 32 vCPUs (AMD EPYC)."]}